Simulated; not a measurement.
{"property": "migration barrier, by several methods", "host": "BAs", "host_structure": "zinc-blende", "defect": "interstitial Ge", "charge": 2, "unpaired_electrons": 0, "definition": "The highest point of the lowest path that was found on which the guest can travel without end in at least one direction, counted from the defect's lowest form (a form is a relaxed local minimum), at a fixed charge and spin. As for diffusion in equilibrium, the path needn't pass through that form, though a guest that starts there has to get out of it first. The guest may take a host atom's site while that atom stays beside it (within 3.3 Å for the lowest form, unless the path has a lower one, and about 4.7 Å on the way, or 0.3 Å more in the larger cell). It leaves out the energy to form the defect, and any trapping at others. That path is r²SCAN's, for travel in all three dimensions. A rough first look in r²SCAN tried the charges +4, +2 and 0. This one was taken as the lowest of those over part of the gap. It needn't be the stable one at a given Fermi level.", "in_every_method": "The structures are r²SCAN's, in fixed supercells on the host's r²SCAN lattice, and the other methods' values are at those. A method shares the doubts of those that it builds on. There is no zero-point, thermal or spin–orbit term, and the two functionals have no added dispersion term. The values are for supercells with no spin polarisation, and a state with opposite moments on two parts of the defect can be lower. A charged cell has a uniform background, and no correction, which would nearly cancel in a barrier.", "check_against_measurements": "Only the two functionals were set against measurements of anything like this defect. The search can miss a lower form or path, which no later method would mend, and a measured barrier can include trapping or be along a harder direction.", "methods": [{"method": "r²SCAN", "program": "dft", "how": "Plane-wave PAW DFT, on the host's r²SCAN lattice, with the supercell fixed and all atoms free. Forms were relaxed from many starts and joined by climbing-image elastic bands, in r²SCAN at 420 eV, in 64 sites with 2×2×2 k-points. The search then went on from its low forms and hops in 216 sites with one mean-value k-point. In all it took 195 relaxations and 137 bands in r²SCAN. r²SCAN's barrier is from single points on the deciding structures, at 520 eV with 2×2×2 k-points. Those runs were made earlier, and aren't among the times below.", "known_error": "It missed 10 loosely measured barriers of interstitials, most in nitrides, by 0.43 eV on average (at worst 1.15 too low).", "doubts": ["Some of these results are doubtful; see the notes after them."], "barrier_eV": 1.94, "notes_on_the_results": {"doubts": ["In r²SCAN a form with the displaced host atom further from the guest, or the host further rearranged, lies up to 0.7 eV below the lowest compact form. It isn't the zero here, so the barrier may be too low by that much, or the defect may break up before it travels."]}}, {"method": "HSE06", "program": "dft", "how": "r²SCAN's value, plus the change from r²SCAN to HSE06 in self-consistent single points, in 64 sites at 520 eV with 2×2×2 k-points.", "known_error": "With its own structures it did about as well as r²SCAN on those.", "barrier_eV": 1.85}, {"method": "RPA+ on r²SCAN's orbitals", "program": "dft", "how": "r²SCAN's value, plus the change from r²SCAN to exact exchange with random-phase correlation and a local short-range correction, evaluated once on r²SCAN's orbitals. That is for the whole cell of 64 sites at 500 eV, without the cores' correlation, at the one k-point (½, ½, 0).", "known_error": "It wasn't checked on this sort of defect, and was no nearer than r²SCAN to other guests' measured barriers. Another k-point moved its change by up to 0.24 eV in a test with a small gap, and by 0.03 or less in four others.", "barrier_eV": 1.74, "each_run_with_its_scf": ["11.6 minutes on 32 vCPUs, with 18 GiB", "21.0 minutes on 32 vCPUs, with 18 GiB"]}, {"method": "RPA+ on HSE06's orbitals", "program": "dft", "how": "HSE06's value, plus the change from HSE06 to exact exchange with random-phase correlation and a local short-range correction, evaluated once on HSE06's orbitals. That is for the whole cell of 64 sites at 500 eV, without the cores' correlation, at the one k-point (½, ½, 0).", "known_error": "It wasn't checked on this sort of defect, and was no nearer than r²SCAN to other guests' measured barriers. Other k-points moved its change by up to 0.05 eV in five hops in Si and Ge.", "barrier_eV": 1.77, "each_run_with_its_scf": ["16.8 minutes on 32 vCPUs, with 21 GiB", "14.9 minutes on 32 vCPUs, with 21 GiB"]}, {"method": "CCSD(T) embedded in RPA+", "program": "dft", "how": "The value in RPA+ on HSE06's orbitals, plus the change when coupled cluster with singles, doubles and perturbative triples replaces it for a region around the defect, in the same cell and at the same k-point. It keeps about 8 to 11 virtual natural orbitals for each occupied one, with an MP2 correction for more. The rest of the crystal stays in RPA+.", "known_error": "It wasn't checked on this sort of defect, and was no nearer than r²SCAN to other guests' measured barriers. A larger region or more virtual orbitals moved it by up to 0.03 eV in five simple closed-shell hops.", "why_null": "It wasn't run, since a region of whole shells, with all the nearest neighbours of the atoms that change, would have over about 48 occupied orbitals, the limit that was set for these machines' memory.", "barrier_eV": null}], "structures": {"about": "r²SCAN's places in the smaller cell, in Å, of the atoms near the change, at the minimum and then at the saddle, where like atoms are paired by nearness. The saddle needn't lie beside the minimum, so the arrows needn't show a single hop, and an atom's periodic image may be nearer to the guest than the place that is shown.", "unit_cell_ang": [[4.784, 0.0, 0.0], [0.0, 4.784, 0.0], [0.0, 0.0, 4.784]], "supercell_ang": [[0.0, 0.0, 9.568], [9.568, 0.0, 0.0], [0.0, 9.568, 0.0]], "atoms": ["Ge 0.00 0.00 0.00 → -0.23 0.74 0.05", "B 1.07 -2.38 1.07 → -1.35 -1.80 -1.43", "B 1.21 -0.90 1.21 → 1.25 -1.80 1.17", "As -1.20 -1.65 -1.20 → 0.43 -1.23 -0.61", "As 2.46 -0.23 2.46 → 2.30 -0.45 2.31", "B -1.38 0.85 1.17 → -1.56 1.08 1.38", "As 2.37 -3.06 -0.20 → 2.42 -2.97 -0.07", "As -0.20 -3.06 2.37 → -0.09 -2.87 2.31", "B 1.17 0.85 -1.38 → 1.23 0.77 -1.41", "As -2.64 -3.02 0.05 → -2.49 -2.87 -0.09", "As -2.59 -0.35 -2.59 → -2.49 -0.45 -2.48", "As 0.05 -3.02 -2.64 → -0.11 -2.97 -2.60", "As -2.52 1.96 -0.08 → -2.64 2.07 -0.07", "As -0.11 1.97 2.34 → -0.11 2.07 2.46", "As 2.30 -0.46 -2.48 → 2.38 -0.52 -2.56", "As -0.08 1.96 -2.52 → -0.13 1.95 -2.53", "As 2.34 1.97 -0.11 → 2.35 1.96 -0.05", "B 3.57 0.82 1.10 → 3.51 0.72 1.12", "B 1.10 0.82 3.57 → 1.09 0.74 3.51", "B -1.30 3.10 -1.30 → -1.32 3.15 -1.28", "B 1.11 3.12 1.11 → 1.10 3.15 1.14", "B 1.13 -4.18 -1.35 → 1.12 -4.08 -1.30", "B 3.53 -4.12 1.11 → 3.56 -4.09 1.14", "B 1.11 -4.12 3.53 → 1.12 -4.05 3.50", "B -1.35 -4.18 1.13 → -1.28 -4.05 1.11", "B 1.14 -1.65 -3.72 → 1.10 -1.69 -3.72", "B 3.48 -1.66 -1.28 → 3.54 -1.69 -1.28", "B -3.70 -1.67 -3.70 → -3.67 -1.65 -3.69", "B 3.51 -1.65 3.51 → 3.51 -1.65 3.49", "B -3.72 -4.09 -1.31 → -3.68 -4.05 -1.29", "B -1.31 -4.09 -3.72 → -1.31 -4.10 -3.74"]}, "run_times": ["r²SCAN single point, in the DFT code, 2 runs (65 atoms): 14 to 15 s each on 16 vCPUs (AMD EPYC).", "HSE06 single point, in the DFT code, 2 runs (65 atoms): 87 to 126 s each on 16 vCPUs (AMD EPYC, Intel Xeon).", "RPA+ single point on r²SCAN's orbitals, in the DFT code, 2 runs (65 atoms): 695 to 1,260 s each on 32 vCPUs (AMD EPYC, Intel Xeon).", "RPA+ single point on HSE06's orbitals, in the DFT code, 2 runs (65 atoms): 894 to 1,011 s each on 32 vCPUs (AMD EPYC)."]}